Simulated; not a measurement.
{"formula": "Mn2HfS4", "space_group": "P4_122", "property": "relaxed structure and formation energy", "method": {"name": "r²SCAN", "program": "dft", "known_error": "On compounds other than oxides and halides in our tests, it missed measured formation enthalpies by 0.06 eV per atom and volumes by 1.6% on average. Its competing phases and elements may have used any of our builds. Put on one zero, their energies agreed within 0.13 meV per atom in nine of ten, but about one magnetic run in fifty ended in another state."}, "notes": ["A learned potential took the relaxation's first steps, and DFT finished it. No distortion of lower symmetry was looked for, except any that an order of spins or orbitals brings, so the crystal may be unstable against one.", "The values with spin–orbit coupling rest on a further run, with no atom moved and the spins started along c. All the others leave it out.", "The hull is built from a list of measured and predicted phases of these elements, in the same method. Most of those were relaxed by a learned potential and then loosely by DFT, which in a few left the potential's cell as it was.", "In our tests the cohesive energies of 22 transition metals missed by 0.4 eV per atom on average, and a compound carries its elements' errors in proportion.", "A label such as Mn1 counts that element's sites, in the structure's order.", "Our list of phases has no other structure of this formula, so none was compared.", "r²SCAN can choose the wrong magnetic order, or give one to a crystal that really has none."], "caution": "Some of these results are doubtful; see the notes after them.", "structure": {"cell": {"a": 7.448, "c": 10.478}, "sites": [["Mn", "4a", 0, 0.2459, 0], ["Mn", "4c", 0.2496, 0.2496, 0.375], ["Hf", "4b", 0.5, 0.2361, 0], ["S", "8d", 0.0125, 0.2509, 0.7547], ["S", "8d", 0.2551, 0.4858, 0.9926]], "relaxed_in": "r²SCAN", "before_relaxation": {"source": "a calculated one from the Alexandria database", "space_group": "P4_122", "cell": {"a": 7.492, "c": 10.526}, "sites": [["Mn", "4a", 0, 0.2485, 0], ["Mn", "4c", 0.2487, 0.2487, 0.375], ["Hf", "4b", 0.5, 0.2382, 0], ["S", "8d", 0.0154, 0.2516, 0.7548], ["S", "8d", 0.2566, 0.4875, 0.9923]]}}, "values": {"formation_energy_eV_per_atom": -1.393, "energy_above_hull_meV_per_atom": 20, "cohesive_energy_eV_per_atom": 4.91, "band_gap_eV": 0.54, "gap_is_direct": false, "least_direct_gap_eV": 0.95, "density_g_per_cm3": 4.76, "volume_Å3_per_atom": 20.76, "magnetic_order": "ferrimagnetic", "kind_of_order_is_decided_in_this_method": true, "net_moment_μB_per_formula_unit": 0.0, "formation_energy_with_spin_orbit_eV_per_atom": -1.392, "band_gap_with_spin_orbit_eV": 0.54, "dimensions_of_bonding": 3, "is_polar": false, "nearest_neighbours_Å": {"Mn–S": 2.38, "Hf–S": 2.49}, "neighbours": {"Mn1": "6 S (2 at 2.55, 2 at 2.57 and 2 at 2.61 Å) [MnS₆ octahedron, angles 86 to 94°]", "Mn2": "4 S (2 at 2.38 and 2 at 2.41 Å) [MnS₄ tetrahedron]", "Hf": "6 S (2 at 2.49, 2 at 2.55 and 2 at 2.61 Å) [HfS₆ octahedron, angles 84 to 96°]", "S1": "3 Mn (1 at 2.38, 1 at 2.55 and 1 at 2.57 Å) and 1 Hf at 2.49 Å", "S2": "2 Mn at 2.41 and 2.61 Å and 2 Hf at 2.55 and 2.61 Å"}, "shortest_distances_of_other_pairs_Å": {"Mn–Hf": 3.68, "Mn–Mn": 3.68, "Hf–Hf": 3.82}, "lowest_mixture_of_other_formulas": [{"formula": "MnS", "space_group": "F-43m", "share_of_atoms": 0.571, "formation_energy_eV_per_atom": -1.12, "structure_is_from": "the Materials Project"}, {"formula": "HfS2", "space_group": "P-3m1", "share_of_atoms": 0.429, "formation_energy_eV_per_atom": -1.804, "structure_is_from": "the Materials Project"}], "energy_above_that_mixture_meV_per_atom": 20}, "notes_on_the_results": {"notes": ["Through its 6 S, Mn1 shares edges with 2 Mn and 4 Hf, and corners with 6 Mn (Mn–S–Mn 122 to 123°). Through its 4 S, Mn2 shares corners with 6 Mn (Mn–S–Mn 122 to 123°) and 6 Hf. Through its 6 S, Hf shares edges with 4 Mn and 2 Hf, and corners with 6 Mn.", "The formation energy is relative to antiferromagnetic δ-Mn (lower in r²SCAN than its usual form), hcp Hf and orthorhombic S₈.", "The MnS in the mixture lies 45 meV per atom below its usual form, which is in space group Fm-3m (COD 9008675).", "The band gap runs from the top of the valence bands at Γ in the spin of the positive moments to the bottom of the conduction bands at Γ in the other. The least direct gap within one spin lies at Γ.", "Without a U, the gap in r²SCAN of a compound with moments on an open d shell can be several times too narrow."]}, "run_times": {"relaxation_and_ground_state": ["The learned potential PET-OMat, first guess at the structure, which DFT may not use (28 atoms): 20 s on 4 vCPUs (AMD EPYC).", "r²SCAN single point, 2 runs (28 atoms, spin-polarised): 49 s (3×3×3 k-mesh) and 60 s (32 k-points, light settings) on 4 vCPUs (Intel Xeon).", "r²SCAN single point, 34 runs (spin-polarised): from 8 s to 63 s (both of those: 28 atoms, 36 k-points, light settings) on 16 vCPUs, summing to 14 min.", "r²SCAN relaxation, 3 runs (spin-polarised): from 21 s (28 atoms, 36 k-points, 5 steps) to 3.1 min (56 atoms, 16 k-points, 5 steps) on 16 vCPUs, summing to 5.8 min.", "r²SCAN single point with band energies, 3 runs (28 atoms, spin-polarised): from 41 s (36 k-points, bands at 11 k-points) to 1.8 min (64 k-points, bands at 64 k-points) on 16 vCPUs (Intel Xeon), summing to 3.4 min.", "r²SCAN+SOC single point with band energies (28 atoms, 36 k-points, bands at 11 k-points): 86 s on 16 vCPUs (AMD EPYC).", "Together these used 6.6 vCPU-hours."]}}